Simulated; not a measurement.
{"formula": "MgRu5Si4", "space_group": "P4/mmm", "property": "Bader charges", "method": {"name": "r²SCAN, with Bader's analysis of the density", "program": "our DFT code", "known_error": "In our tests on over 100 crystals, our DFT code's and VASP's mean charges of an element differed by 0.01 e in the median, and by about 0.3 e at most, in perchlorates, where our DFT code's match a calculation with all the electrons."}, "notes": ["Sites are numbered by element in the order of the structure's list, and are given only where an element's atoms differ by 0.05 e or more.", "A Bader charge is not an oxidation state: in a salt it's usually smaller, and in an alloy it also counts how the atoms share the space.", "Our own script averages the atoms' charges, and gives any maximum of the density on a bond between two like atoms of a non-metal or metalloid to those atoms.", "Electrons between the atoms, as in an electride, count as an atom's unless the density has a maximum there."], "structure": {"cell": {"a": 2.929, "c": 14.978}, "sites": [["Mg", "1a", 0, 0, 0], ["Ru", "1d", 0.5, 0.5, 0.5], ["Ru", "2h", 0.5, 0.5, 0.119], ["Ru", "2h", 0.5, 0.5, 0.3085], ["Si", "2g", 0, 0, 0.2021], ["Si", "2g", 0, 0, 0.4012]], "relaxed_in": "r²SCAN", "starting_structure": "a calculated one from the Alexandria database"}, "values": {"mean_charges_e": {"Mg": 1.58, "Ru": -1.0, "Si": 0.85}, "charges_of_unlike_sites_e": {"Ru1": -0.71, "Ru2": -1.4, "Ru3": -0.74, "Si1": 0.88, "Si2": 0.83}, "mean_basin_volumes_Å3": {"Mg": 5.1, "Ru": 17.1, "Si": 9.5}}, "ground_state": {"method": "r²SCAN", "program": "our DFT code", "energy_above_hull_meV_per_atom": 37, "magnetic_order": "none"}, "run_times": {"this_property": ["Our DFT code, r²SCAN single point with Bader charges (10 atoms, 676 k-points): 32 s on 4 vCPUs (AMD EPYC)."]}}